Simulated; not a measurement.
{"formula": "V4O5(PO4)2", "space_group": "P1", "property": "electric field gradients and quadrupole couplings", "method": {"name": "r²SCAN+U (U = 1 eV on V)", "program": "dft", "known_error": "In our tests on 74 crystals, none a known magnet or with a U, 83 quadrupole couplings lay typically 10% from the measured ones, but small ones can be far off, and in four salts with nearly degenerate d orbitals Fe's Mössbauer splittings were mostly 1.6 to 3 times too large."}, "notes": ["The gradients are for atoms at rest. Vzz is the tensor's principal value of largest size. A coupling is the size of eQVzz/h, for the isotope's tabulated quadrupole moment Q (Stone, IAEA, INDC(NDS)-0833, 2021). A site's number counts its element's sites in the structure's order.", "The gradients are those of the magnetic state, whose order, uneven filling of the orbitals or slight distortion can give a site a gradient or an asymmetry that the structure's symmetry forbids. Where it makes a site's atoms differ, the largest is given. An NQR line leaves out the hyperfine field of that order, which would split it.", "The remaining notes are on the crystal's structure and ground state.", "r²SCAN+U can choose the wrong magnetic order, or give one to a crystal that really has none.", "A U can give moments to a compound with one d electron that really has none, as it does the metal SrVO₃, and VO₂, whose ions really pair."], "caution": "Some of these results are doubtful; see the notes after them.", "values": {"sites": {"V1": {"Vzz_1e21_V_per_m2": 4.26, "asymmetry": 0.86, "Vzz_axis": "towards a neighbouring O", "isotope": "51V", "quadrupole_coupling_size_MHz": 5.35, "highest_NQR_line_MHz": 1.06}, "V2": {"Vzz_1e21_V_per_m2": -2.75, "asymmetry": 0.98, "isotope": "51V", "quadrupole_coupling_size_MHz": 3.46, "highest_NQR_line_MHz": 0.665}, "V3": {"Vzz_1e21_V_per_m2": 5.49, "asymmetry": 0.11, "Vzz_axis": "at 13° to its shortest bond (to O)", "isotope": "51V", "quadrupole_coupling_size_MHz": 6.91, "highest_NQR_line_MHz": 1.48}, "V4": {"Vzz_1e21_V_per_m2": -4.66, "asymmetry": 0.32, "Vzz_axis": "at 16° to its shortest bond (to O)", "isotope": "51V", "quadrupole_coupling_size_MHz": 5.86, "highest_NQR_line_MHz": 1.24}, "P1": {"Vzz_1e21_V_per_m2": -2.11, "asymmetry": 0.88}, "P2": {"Vzz_1e21_V_per_m2": -1.82, "asymmetry": 0.2}, "O1": {"Vzz_1e21_V_per_m2": 10.2, "asymmetry": 0.39, "isotope": "17O", "quadrupole_coupling_size_MHz": 6.32, "highest_NQR_line_MHz": 1.84}, "O2": {"Vzz_1e21_V_per_m2": 1.35, "asymmetry": 0.6, "isotope": "17O", "quadrupole_coupling_size_MHz": 0.838, "highest_NQR_line_MHz": 0.237}, "O3": {"Vzz_1e21_V_per_m2": 1.83, "asymmetry": 0.35, "isotope": "17O", "quadrupole_coupling_size_MHz": 1.13, "highest_NQR_line_MHz": 0.332}, "O4": {"Vzz_1e21_V_per_m2": -6.1, "asymmetry": 0.65, "isotope": "17O", "quadrupole_coupling_size_MHz": 3.78, "highest_NQR_line_MHz": 1.06}, "O5": {"Vzz_1e21_V_per_m2": 9.26, "asymmetry": 0.86, "isotope": "17O", "quadrupole_coupling_size_MHz": 5.73, "highest_NQR_line_MHz": 1.55}, "O6": {"Vzz_1e21_V_per_m2": 9.77, "asymmetry": 0.6, "isotope": "17O", "quadrupole_coupling_size_MHz": 6.05, "highest_NQR_line_MHz": 1.71}, "O7": {"Vzz_1e21_V_per_m2": -1.55, "asymmetry": 0.64, "isotope": "17O", "quadrupole_coupling_size_MHz": 0.959, "highest_NQR_line_MHz": 0.269}, "O8": {"Vzz_1e21_V_per_m2": 10.1, "asymmetry": 0.64, "isotope": "17O", "quadrupole_coupling_size_MHz": 6.27, "highest_NQR_line_MHz": 1.76}, "O9": {"Vzz_1e21_V_per_m2": 10.1, "asymmetry": 0.38, "isotope": "17O", "quadrupole_coupling_size_MHz": 6.25, "highest_NQR_line_MHz": 1.83}, "O10": {"Vzz_1e21_V_per_m2": 10.4, "asymmetry": 0.22, "isotope": "17O", "quadrupole_coupling_size_MHz": 6.46, "highest_NQR_line_MHz": 1.92}, "O11": {"Vzz_1e21_V_per_m2": 10.6, "asymmetry": 0.17, "isotope": "17O", "quadrupole_coupling_size_MHz": 6.58, "highest_NQR_line_MHz": 1.96}, "O12": {"Vzz_1e21_V_per_m2": 1.56, "asymmetry": 0.47, "isotope": "17O", "quadrupole_coupling_size_MHz": 0.963, "highest_NQR_line_MHz": 0.278}, "O13": {"Vzz_1e21_V_per_m2": 9.65, "asymmetry": 0.66, "isotope": "17O", "quadrupole_coupling_size_MHz": 5.97, "highest_NQR_line_MHz": 1.67}}}, "structure": {"cell": {"a": 4.87, "b": 4.922, "c": 8.651, "alpha": 88.83, "beta": 79.67, "gamma": 80.52}, "sites": [["V", "1a", 0, 0, 0], ["V", "1a", 0.144, 0.2917, 0.3558], ["V", "1a", 0.3114, 0.4901, 0.7431], ["V", "1a", 0.4833, 0.7254, 0.4149], ["P", "1a", 0.5522, 0.5477, 0.0596], ["P", "1a", 0.8153, 0.9683, 0.6439], ["O", "1a", 0.0292, 0.9773, 0.4882], ["O", "1a", 0.0951, 0.1031, 0.158], ["O", "1a", 0.1599, 0.256, 0.846], ["O", "1a", 0.2733, 0.4635, 0.5264], ["O", "1a", 0.3633, 0.6866, 0.9426], ["O", "1a", 0.3632, 0.5603, 0.2286], ["O", "1a", 0.5022, 0.0337, 0.3329], ["O", "1a", 0.5772, 0.8039, 0.6212], ["O", "1a", 0.6454, 0.2462, 0.0142], ["O", "1a", 0.6863, 0.26, 0.696], ["O", "1a", 0.7937, 0.7004, 0.0683], ["O", "1a", 0.8259, 0.4939, 0.3701], ["O", "1a", 0.9795, 0.8167, 0.7673]], "relaxed_in": "r²SCAN+U (U = 1 eV on V)", "starting_structure": "a calculated one from the Materials Project"}, "ground_state": {"method": "r²SCAN+U", "program": "dft", "energy_above_hull_meV_per_atom": 0, "magnetic_order": "ferromagnetic"}, "notes_on_the_results": {"notes": ["By Löwdin's projections, V1's d orbitals hold 3.16 electrons, and dxy + dx²−y² − (dxz + dyz)/2 − dz² is +0.35, with z along the axis of Vzz; V3's d orbitals hold 3.17 electrons, and dxy + dx²−y² − (dxz + dyz)/2 − dz² is +0.35, with z along the axis of Vzz; V4's d orbitals hold 3.19 electrons, and dxy + dx²−y² − (dxz + dyz)/2 − dz² is +0.24, with z along the axis of Vzz. These counts move charge from anions to cations, so they compare only between sites with like neighbours, and to about 0.03 electron. A positive imbalance makes Vzz more positive, but uneven p orbitals, which aren't counted, often outweigh it.", "Where the asymmetry is near 1, Vzz's sign and axis say little.", "The remaining notes are on the crystal's structure and ground state.", "The gap depends on the magnetic order: on the k-points of the final runs in r²SCAN+U, an order with opposed spins at +2.3 meV per V has a gap about 0.3 eV wider than the given order's.", "The electrons with a U may settle in several states, and this is the lowest that a search found in this cell."]}, "run_times": {"this_property": ["r²SCAN+U single point with electric field gradients (19 atoms, 256 k-points, spin-polarised): 74 s on 16 vCPUs (AMD EPYC).", "r²SCAN+U single point (19 atoms, 256 k-points, spin-polarised): 88 s on 16 vCPUs (AMD EPYC).", "Together these used 43 vCPU-minutes."]}}